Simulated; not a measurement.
{"formula": "Li3Ni2F7", "space_group": "Cmc2_1", "property": "magnetic ground state among collinear orders", "method": {"name": "r²SCAN+U (U = 2.4 eV on Ni)", "program": "dft", "known_error": "On oxides and halides with a U in our tests, it told rightly whether a magnet has a net moment or is an antiferromagnet in 158 of 184, missed measured ordered moments by 0.3 μB on average, and gave an order to 10 of 11 that really have none. Its competing phases and elements may have used any of our builds. Put on one zero, their energies agreed within 0.13 meV per atom in nine of ten, but about one magnetic run in fifty ended in another state."}, "notes": ["The moments are spins alone, and a site's is that within a sphere whose radius is about 0.4 of its atom's shortest bond.", "A label such as F4 counts that element's sites, in the structure's order.", "In our tests on five chlorides and bromides, the gap in r²SCAN with a U was up to 1.5 eV too narrow. We have tested no fluoride, whose gap may be several eV too narrow."], "caution": "Some of these results are doubtful; see the notes after them.", "values": {"magnetic_order": "antiferromagnetic", "kind_of_order_is_decided_in_this_method": true, "net_moment_μB_per_formula_unit": 0.0, "site_moments_μB": {"Ni": [1.74, -1.74], "F4": [0.03, -0.03]}, "list_of_orders": [{"order": "spins opposed in all of the Ni–Ni pairs at 3.63 Å, all at 3.66 Å, all at 3.74 Å, none at 5.78 Å and all at 5.80 Å", "energy_meV_per_magnetic_atom": -16.8}, {"order": "the ground state's order (spins opposed in all of the Ni–Ni pairs at 3.63 Å, all at 3.66 Å, all at 3.74 Å, all at 5.78 Å and none at 5.80 Å)", "energy_meV_per_magnetic_atom": -16.7}, {"order": "spins opposed in all of the Ni–Ni pairs at 3.63 Å, all at 3.66 Å, none at 3.74 Å, none at 5.78 Å and all at 5.80 Å", "energy_meV_per_magnetic_atom": -13.8}, {"order": "spins opposed in all of the Ni–Ni pairs at 3.63 Å, all at 3.66 Å, none at 3.74 Å, all at 5.78 Å and none at 5.80 Å", "energy_meV_per_magnetic_atom": -13.8}, {"order": "parallel spins", "energy_meV_per_magnetic_atom": 0}]}, "structure": {"cell": {"a": 17.853, "b": 5.11, "c": 5.198}, "sites": [["Li", "4a", 0, 0.2427, 0], ["Li", "8b", 0.2031, 0.2775, 0.0867], ["Ni", "8b", 0.1048, 0.2481, 0.5342], ["F", "4a", 0, 0.1143, 0.622], ["F", "8b", 0.075, 0.4139, 0.2023], ["F", "8b", 0.1373, 0.0832, 0.8609], ["F", "8b", 0.2081, 0.3764, 0.4556]], "relaxed_in": "r²SCAN+U (U = 2.4 eV on Ni)", "starting_structure": "a calculated one from the Alexandria database"}, "ground_state": {"method": "r²SCAN+U", "program": "dft", "energy_above_hull_meV_per_atom": 25}, "notes_on_the_results": {"notes": ["By their coarse meshes of k-points, the list's energies can be several meV off.", "Spins are opposed in all of the Ni–Ni pairs at 3.63 Å and in all at 3.66 Å. The spins form (110) layers 1.0 to 1.4 Å apart, two up and two down.", "This is the lowest state found from 20 collinear starts. The list's distances and energies, per Ni, are from rougher runs with fewer k-points, on the structure relaxed from parallel spins. With the full k-points, and relaxed only where that promised a gain, this state lies 16.7 meV per Ni below parallel spins. Relaxing this order promised next to no gain, so its structure is the one to which the parallel start relaxed. The list leaves out further states, from −9.8 up."]}}